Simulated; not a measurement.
{"formula": "K2SrMgSb2", "space_group": "Pmc2_1", "property": "Mössbauer parameters", "of": {"nucleus": "121Sb"}, "method": {"name": "r²SCAN+rVV10", "program": "dft", "known_error": "In our tests its isomer shifts missed 16 measured ones by 0.5 mm/s on average, and its quadrupole couplings missed 83 measured ones of various elements, three of them Sb's, by 10% in the median."}, "notes": ["The parameters are for atoms at rest. Velocities are for the γ ray of 37.13 keV. The coupling is eQVzz, for the ground level's tabulated quadrupole moment Q of −543 mb (Stone, IAEA, INDC(NDS)-0833, 2021). A site's number counts its element's sites in the structure's order.", "The isomer shift is against InSb, from the density at the nucleus by a straight line that is fitted to the measured shifts of 16 sites. In our tests that line put InSb itself at +0.47 mm/s, and not at zero. How well it ranks similar crystals hasn't been tested.", "Spin–orbit coupling is left out, which can move the gradients at and beside Sb. In our tests it moved some heavy elements' by next to nothing, and Bi's in Bi₂Se₃ by over half.", "Where the asymmetry is near 1, the signs and Vzz's axis say little.", "The remaining notes are on the crystal's structure and ground state.", "Without spin–orbit coupling, a narrow gap in r²SCAN+rVV10 of a compound of Sb, Te, Hg or Tl can be too wide as well as too narrow.", "With spin–orbit coupling a gap in r²SCAN+rVV10 is usually too narrow, so it needn't be nearer the real one than the gap without."], "structure": {"cell": {"a": 4.988, "b": 9.792, "c": 8.183}, "sites": [["K", "2a", 0, 0.1589, 0], ["K", "2b", 0.5, 0.0773, 0.3103], ["Sr", "2a", 0, 0.4534, 0.3335], ["Mg", "2b", 0.5, 0.325, 0.6796], ["Sb", "2a", 0, 0.1895, 0.5894], ["Sb", "2b", 0.5, 0.3917, 0.0458]], "relaxed_in": "r²SCAN+rVV10", "starting_structure": "a calculated one, made by putting other elements into a structure from the Materials Project or the Crystallography Open Database and relaxing it with the learned potential PET-OMat"}, "values": {"sites": {"Sb1": {"isomer_shift_mm_per_s": 1.29, "quadrupole_coupling_mm_per_s": 4.35, "Vzz_1e21_V_per_m2": -9.92, "asymmetry": 0.72, "Vzz_axis": "at 88° to its shortest bond (to Mg)"}, "Sb2": {"isomer_shift_mm_per_s": 1.39, "quadrupole_coupling_mm_per_s": 4.89, "Vzz_1e21_V_per_m2": -11.2, "asymmetry": 0.96, "Vzz_axis": "along a"}}, "mean_isomer_shift_mm_per_s": 1.34}, "ground_state": {"method": "r²SCAN+rVV10", "program": "dft", "energy_above_hull_meV_per_atom": 2, "magnetic_order": "none"}, "notes_on_the_results": {"notes": ["By Löwdin's projections, Sb1's valence shell holds 1.70 s and 4.70 p electrons, of which the p orbital along the axis of Vzz holds 1.61 electrons, and the two across it 1.54 each on average; Sb2's valence shell holds 1.60 s and 4.48 p electrons, of which the p orbital along the axis of Vzz holds 1.50 electrons, and the two across it 1.49 each on average. These counts move charge from anions to cations, so they compare only between sites with like neighbours, and to about 0.03 electron. In our tests an imbalance of under 0.2 electron followed the gradient poorly. In a few test crystals an s electron was worth about −19 mm/s of shift, and a p electron +1."]}, "run_times": {"this_property": ["r²SCAN+rVV10 single point with electric field gradients (12 atoms, 108 k-points): 69 s on 4 vCPUs (Intel Xeon).", "r²SCAN+rVV10 single point (12 atoms, 108 k-points): 2.4 min on 4 vCPUs (Intel Xeon).", "Together these used 14 vCPU-minutes."]}}